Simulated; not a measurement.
{"series": "A free film of HfO2 with faces that come from the fluorite cube's {110}, 8 layers of cations thick, at its crystal's own lattice, with 3 × (O replaced by NH) on each face of the cell", "what_changes": "the phase and its face", "about": "These values are gathered from the members' own records, and the series may have further members that aren't given here. A pair of members is compared in the methods that have both. The methods disagree on it if two put it in opposite orders, each by more than any stated margin, and it's otherwise too close to tell if one is within that margin. Signs are counted likewise. A percentage is null where the mean size is within the margin. Agreement between methods doesn't show that they're right.", "quantities": [{"quantity": "the mean surface energy of its two faces, against free NH3 and H2O at 0 K, in J/m²", "methods_and_checks": ["Single points, in VASP unless another code is named, on r²SCAN+rVV10 structures that the learned potential PET-MAD searched, at 0 K with static nuclei. One-shot HSE06 is HSE06's energy and levels on r²SCAN+rVV10's orbitals, without self-consistency. It hasn't been checked against measurements. A search with twice the effort, from another seed, found a lower form, by over 0.02 J/m², in 3 of 34 films with an ending or moved ions that keep their phase. The largest gain was 0.09 J/m², or 8% of their mean surface energy. The records give the forms so found, but a film with no such start may have missed as much."], "members": [{"member": "monoclinic (P2₁/c), (-101)", "r²SCAN+rVV10": 3.196, "r²SCAN": 3.009, "PBEsol": 2.7, "LDA": 2.907, "one-shot HSE06": 2.736, "HSE06": 2.729}, {"member": "monoclinic (P2₁/c), (011)", "r²SCAN+rVV10": 3.178, "r²SCAN": 2.99, "PBEsol": 2.719, "LDA": 2.915, "one-shot HSE06": 2.743, "HSE06": 2.737}, {"member": "monoclinic (P2₁/c), (110)", "r²SCAN+rVV10": 3.279, "r²SCAN": 3.09, "PBEsol": 2.788, "LDA": 2.976, "one-shot HSE06": 2.841, "HSE06": 2.834}, {"member": "polar orthorhombic (Pca2₁), (011)", "note": "A film that we count as having left this phase is 0.02 J/m² lower in r²SCAN+rVV10. Its faces have over 11 μC/cm² of uncancelled charge. The bare film that its change counts from is only metastable, 0.36 J/m² over one that has left the phase, in r²SCAN+rVV10."}, {"member": "polar orthorhombic (Pca2₁), (101)", "note": "A film that we count as having left this phase is 0.18 J/m² lower in r²SCAN+rVV10. Its faces have over 11 μC/cm² of uncancelled charge. Any faces with which it leaves its phase are passed over, so its faces needn't be those that it has at other thicknesses. The bare film that its change counts from is only metastable, 0.27 J/m² over one that has left the phase, in r²SCAN+rVV10."}, {"member": "polar orthorhombic (Pca2₁), (110)", "r²SCAN+rVV10": 3.366, "r²SCAN": 3.144, "PBEsol": 2.855, "LDA": 3.099, "one-shot HSE06": 2.866, "HSE06": 2.856}, {"member": "tetragonal (P4₂/nmc), (100)", "note": "A film that we count as having left this phase is 0.13 J/m² lower in r²SCAN+rVV10. Any faces with which it leaves its phase are passed over, so its faces needn't be those that it has at other thicknesses.", "r²SCAN+rVV10": 3.094, "r²SCAN": 2.872, "PBEsol": 2.6, "LDA": 2.871, "one-shot HSE06": 2.618, "HSE06": 2.613}, {"member": "tetragonal (P4₂/nmc), (112)", "note": "A film that we count as having left this phase is 0.02 J/m² lower in r²SCAN+rVV10. The bare film that its change counts from is only metastable, 0.30 J/m² over one that has left the phase, in r²SCAN+rVV10.", "r²SCAN+rVV10": 3.137, "r²SCAN": 2.913, "PBEsol": 2.645, "LDA": 2.91, "one-shot HSE06": 2.651, "HSE06": 2.645}], "agreement": {"margin": 0.02, "all methods": {"on_each_member's_sign": {"agree": 6, "disagree": 0}, "on_each_pair's_order": {"agree": 12, "disagree": 0, "too_close_to_tell": 3}}, "r²SCAN against r²SCAN+rVV10": {"on_each_member's_sign": {"agree": 6, "disagree": 0}, "on_each_pair's_order": {"agree": 14, "disagree": 0, "too_close_to_tell": 1}, "mean_difference": -0.205, "mean_absolute_difference_as_percent_of_the_mean_size": 6.4, "mean_absolute_difference_in_changes_between_members_as_percent_of_their_mean_size": 17.7}, "PBEsol against r²SCAN+rVV10": {"on_each_member's_sign": {"agree": 6, "disagree": 0}, "on_each_pair's_order": {"agree": 14, "disagree": 0, "too_close_to_tell": 1}, "mean_difference": -0.49, "mean_absolute_difference_as_percent_of_the_mean_size": 15.3, "mean_absolute_difference_in_changes_between_members_as_percent_of_their_mean_size": 15.4}, "LDA against r²SCAN+rVV10": {"on_each_member's_sign": {"agree": 6, "disagree": 0}, "on_each_pair's_order": {"agree": 12, "disagree": 0, "too_close_to_tell": 3}, "mean_difference": -0.262, "mean_absolute_difference_as_percent_of_the_mean_size": 8.2, "mean_absolute_difference_in_changes_between_members_as_percent_of_their_mean_size": 32.7}, "one-shot HSE06 against r²SCAN+rVV10": {"on_each_member's_sign": {"agree": 6, "disagree": 0}, "on_each_pair's_order": {"agree": 14, "disagree": 0, "too_close_to_tell": 1}, "mean_difference": -0.466, "mean_absolute_difference_as_percent_of_the_mean_size": 14.5, "mean_absolute_difference_in_changes_between_members_as_percent_of_their_mean_size": 26.9}, "HSE06 against r²SCAN+rVV10": {"on_each_member's_sign": {"agree": 6, "disagree": 0}, "on_each_pair's_order": {"agree": 14, "disagree": 0, "too_close_to_tell": 1}, "mean_difference": -0.473, "mean_absolute_difference_as_percent_of_the_mean_size": 14.7, "mean_absolute_difference_in_changes_between_members_as_percent_of_their_mean_size": 27.7}}}, {"quantity": "the film's energy over the compound's usual crystal, against free NH3 and H2O at 0 K, in meV per cation", "methods_and_checks": ["Single points, in VASP unless another code is named, on r²SCAN+rVV10 structures that the learned potential PET-MAD searched, at 0 K with static nuclei. One-shot HSE06 is HSE06's energy and levels on r²SCAN+rVV10's orbitals, without self-consistency. It hasn't been checked against measurements. A search with twice the effort, from another seed, found a lower form, by over 0.02 J/m², in 3 of 34 films with an ending or moved ions that keep their phase. The largest gain was 0.09 J/m², or 8% of their mean surface energy. The records give the forms so found, but a film with no such start may have missed as much."], "members": [{"member": "monoclinic (P2₁/c), (-101)", "r²SCAN+rVV10": 865.0, "r²SCAN": 814.3, "PBEsol": 730.6, "LDA": 786.6, "one-shot HSE06": 740.4, "HSE06": 738.5}, {"member": "monoclinic (P2₁/c), (011)", "r²SCAN+rVV10": 924.3, "r²SCAN": 869.6, "PBEsol": 790.7, "LDA": 847.8, "one-shot HSE06": 797.6, "HSE06": 795.8}, {"member": "monoclinic (P2₁/c), (110)", "r²SCAN+rVV10": 968.8, "r²SCAN": 913.1, "PBEsol": 823.9, "LDA": 879.4, "one-shot HSE06": 839.4, "HSE06": 837.5}, {"member": "polar orthorhombic (Pca2₁), (011)", "note": "A film that we count as having left this phase is 0.02 J/m² lower in r²SCAN+rVV10. Its faces have over 11 μC/cm² of uncancelled charge. The bare film that its change counts from is only metastable, 0.36 J/m² over one that has left the phase, in r²SCAN+rVV10.", "r²SCAN+rVV10": 1028.6, "r²SCAN": 979.5, "PBEsol": 892.3, "LDA": 956.9, "one-shot HSE06": 911.4, "HSE06": 909.3}, {"member": "polar orthorhombic (Pca2₁), (101)", "note": "A film that we count as having left this phase is 0.18 J/m² lower in r²SCAN+rVV10. Its faces have over 11 μC/cm² of uncancelled charge. Any faces with which it leaves its phase are passed over, so its faces needn't be those that it has at other thicknesses. The bare film that its change counts from is only metastable, 0.27 J/m² over one that has left the phase, in r²SCAN+rVV10.", "r²SCAN+rVV10": 1064.8, "r²SCAN": 1009.1, "PBEsol": 930.7, "LDA": 1001.9, "one-shot HSE06": 929.5, "HSE06": 927.1}, {"member": "polar orthorhombic (Pca2₁), (110)", "r²SCAN+rVV10": 1003.1, "r²SCAN": 956.5, "PBEsol": 872.8, "LDA": 930.7, "one-shot HSE06": 887.7, "HSE06": 885.5}, {"member": "tetragonal (P4₂/nmc), (100)", "note": "A film that we count as having left this phase is 0.13 J/m² lower in r²SCAN+rVV10. Any faces with which it leaves its phase are passed over, so its faces needn't be those that it has at other thicknesses.", "r²SCAN+rVV10": 1015.5, "r²SCAN": 971.4, "PBEsol": 880.7, "LDA": 938.3, "one-shot HSE06": 906.5, "HSE06": 904.4}, {"member": "tetragonal (P4₂/nmc), (112)", "note": "A film that we count as having left this phase is 0.02 J/m² lower in r²SCAN+rVV10. The bare film that its change counts from is only metastable, 0.30 J/m² over one that has left the phase, in r²SCAN+rVV10.", "r²SCAN+rVV10": 1017.9, "r²SCAN": 973.9, "PBEsol": 885.2, "LDA": 940.1, "one-shot HSE06": 907.5, "HSE06": 905.1}], "agreement": {"margin": 3.0, "all methods": {"on_each_member's_sign": {"agree": 8, "disagree": 0}, "on_each_pair's_order": {"agree": 27, "disagree": 0, "too_close_to_tell": 1}}, "r²SCAN against r²SCAN+rVV10": {"on_each_member's_sign": {"agree": 8, "disagree": 0}, "on_each_pair's_order": {"agree": 27, "disagree": 0, "too_close_to_tell": 1}, "mean_difference": -50.1, "mean_absolute_difference_as_percent_of_the_mean_size": 5.1, "mean_absolute_difference_in_changes_between_members_as_percent_of_their_mean_size": 8.0}, "PBEsol against r²SCAN+rVV10": {"on_each_member's_sign": {"agree": 8, "disagree": 0}, "on_each_pair's_order": {"agree": 27, "disagree": 0, "too_close_to_tell": 1}, "mean_difference": -135.0, "mean_absolute_difference_as_percent_of_the_mean_size": 13.7, "mean_absolute_difference_in_changes_between_members_as_percent_of_their_mean_size": 6.0}, "LDA against r²SCAN+rVV10": {"on_each_member's_sign": {"agree": 8, "disagree": 0}, "on_each_pair's_order": {"agree": 27, "disagree": 0, "too_close_to_tell": 1}, "mean_difference": -75.8, "mean_absolute_difference_as_percent_of_the_mean_size": 7.7, "mean_absolute_difference_in_changes_between_members_as_percent_of_their_mean_size": 11.3}, "one-shot HSE06 against r²SCAN+rVV10": {"on_each_member's_sign": {"agree": 8, "disagree": 0}, "on_each_pair's_order": {"agree": 27, "disagree": 0, "too_close_to_tell": 1}, "mean_difference": -121.0, "mean_absolute_difference_as_percent_of_the_mean_size": 12.3, "mean_absolute_difference_in_changes_between_members_as_percent_of_their_mean_size": 15.4}, "HSE06 against r²SCAN+rVV10": {"on_each_member's_sign": {"agree": 8, "disagree": 0}, "on_each_pair's_order": {"agree": 27, "disagree": 0, "too_close_to_tell": 1}, "mean_difference": -123.0, "mean_absolute_difference_as_percent_of_the_mean_size": 12.5, "mean_absolute_difference_in_changes_between_members_as_percent_of_their_mean_size": 15.3}}}, {"quantity": "the film's gap, in eV", "methods_and_checks": ["Single points, in VASP unless another code is named, on r²SCAN+rVV10 structures that the learned potential PET-MAD searched, at 0 K with static nuclei. One-shot HSE06 is HSE06's energy and levels on r²SCAN+rVV10's orbitals, without self-consistency. The crystals' ionisation energies in HSE06, one-shot or self-consistent, against 9 from photoemission on oxides and GaN: 7% off on average (our mark is 10%), and 3 are too large in size; the changes between them are 71% off (mark 50%), and 24 of 27 go the right way. This missed our marks. A search with twice the effort, from another seed, found a lower form, by over 0.02 J/m², in 3 of 34 films with an ending or moved ions that keep their phase. The largest gain was 0.09 J/m², or 8% of their mean surface energy. The records give the forms so found, but a film with no such start may have missed as much. With hydrogen on the faces, the levels depend on which of several nearly tied arrangements is lowest. In 33 of our first 94 watered films with several forms, those within 0.1 eV of each other differed by over 0.5 eV in the vacuum's step, and by up to 1.9 eV, or 30% of an ionisation energy. One-shot gaps are wider than self-consistent ones by 10% in TiO2, 32% in CeO2, and within 5% of them in our other compounds that had both."], "members": [{"member": "monoclinic (P2₁/c), (-101)", "r²SCAN+rVV10": 3.94, "one-shot HSE06": 4.63, "HSE06": 4.51}, {"member": "monoclinic (P2₁/c), (011)", "r²SCAN+rVV10": 4.01, "one-shot HSE06": 4.8, "HSE06": 4.7}, {"member": "monoclinic (P2₁/c), (110)", "r²SCAN+rVV10": 3.7, "one-shot HSE06": 4.52, "HSE06": 4.43}, {"member": "polar orthorhombic (Pca2₁), (011)", "note": "A film that we count as having left this phase is 0.02 J/m² lower in r²SCAN+rVV10. Its faces have over 11 μC/cm² of uncancelled charge. The bare film that its change counts from is only metastable, 0.36 J/m² over one that has left the phase, in r²SCAN+rVV10.", "r²SCAN+rVV10": 2.76, "one-shot HSE06": 3.47, "HSE06": 3.3}, {"member": "polar orthorhombic (Pca2₁), (101)", "note": "A film that we count as having left this phase is 0.18 J/m² lower in r²SCAN+rVV10. Its faces have over 11 μC/cm² of uncancelled charge. Any faces with which it leaves its phase are passed over, so its faces needn't be those that it has at other thicknesses. The bare film that its change counts from is only metastable, 0.27 J/m² over one that has left the phase, in r²SCAN+rVV10.", "r²SCAN+rVV10": 2.64, "one-shot HSE06": 3.45, "HSE06": 3.26}, {"member": "polar orthorhombic (Pca2₁), (110)", "r²SCAN+rVV10": 3.5, "one-shot HSE06": 4.24, "HSE06": 4.12}, {"member": "tetragonal (P4₂/nmc), (100)", "note": "A film that we count as having left this phase is 0.13 J/m² lower in r²SCAN+rVV10. Any faces with which it leaves its phase are passed over, so its faces needn't be those that it has at other thicknesses.", "r²SCAN+rVV10": 3.75, "one-shot HSE06": 4.44, "HSE06": 4.32}, {"member": "tetragonal (P4₂/nmc), (112)", "note": "A film that we count as having left this phase is 0.02 J/m² lower in r²SCAN+rVV10. The bare film that its change counts from is only metastable, 0.30 J/m² over one that has left the phase, in r²SCAN+rVV10.", "r²SCAN+rVV10": 3.61, "one-shot HSE06": 4.32, "HSE06": 4.21}], "agreement": {"margin": 0.05, "all methods": {"on_each_member's_sign": {"agree": 8, "disagree": 0}, "on_each_pair's_order": {"agree": 26, "disagree": 0, "too_close_to_tell": 2}}, "one-shot HSE06 against r²SCAN+rVV10": {"on_each_member's_sign": {"agree": 8, "disagree": 0}, "on_each_pair's_order": {"agree": 26, "disagree": 0, "too_close_to_tell": 2}, "mean_difference": 0.745, "mean_absolute_difference_as_percent_of_the_mean_size": 21.4, "mean_absolute_difference_in_changes_between_members_as_percent_of_their_mean_size": 10.9}, "HSE06 against r²SCAN+rVV10": {"on_each_member's_sign": {"agree": 8, "disagree": 0}, "on_each_pair's_order": {"agree": 26, "disagree": 0, "too_close_to_tell": 2}, "mean_difference": 0.617, "mean_absolute_difference_as_percent_of_the_mean_size": 17.7, "mean_absolute_difference_in_changes_between_members_as_percent_of_their_mean_size": 12.9}}}, {"quantity": "the crystal's ionisation energy through the film's faces, as their mean, in eV", "methods_and_checks": ["Single points, in VASP unless another code is named, on r²SCAN+rVV10 structures that the learned potential PET-MAD searched, at 0 K with static nuclei. One-shot HSE06 is HSE06's energy and levels on r²SCAN+rVV10's orbitals, without self-consistency. The crystals' ionisation energies in HSE06, one-shot or self-consistent, against 9 from photoemission on oxides and GaN: 7% off on average (our mark is 10%), and 3 are too large in size; the changes between them are 71% off (mark 50%), and 24 of 27 go the right way. This missed our marks. A search with twice the effort, from another seed, found a lower form, by over 0.02 J/m², in 3 of 34 films with an ending or moved ions that keep their phase. The largest gain was 0.09 J/m², or 8% of their mean surface energy. The records give the forms so found, but a film with no such start may have missed as much. With hydrogen on the faces, the levels depend on which of several nearly tied arrangements is lowest. In 33 of our first 94 watered films with several forms, those within 0.1 eV of each other differed by over 0.5 eV in the vacuum's step, and by up to 1.9 eV, or 30% of an ionisation energy. One-shot gaps are wider than self-consistent ones by 10% in TiO2, 32% in CeO2, and within 5% of them in our other compounds that had both."], "members": [{"member": "monoclinic (P2₁/c), (-101)", "r²SCAN+rVV10": 5.43, "one-shot HSE06": 6.17, "HSE06": 6.07}, {"member": "monoclinic (P2₁/c), (011)", "r²SCAN+rVV10": 5.61, "one-shot HSE06": 6.34, "HSE06": 6.2}, {"member": "monoclinic (P2₁/c), (110)", "r²SCAN+rVV10": 5.39, "one-shot HSE06": 6.12, "HSE06": 5.99}, {"member": "polar orthorhombic (Pca2₁), (011)", "note": "A film that we count as having left this phase is 0.02 J/m² lower in r²SCAN+rVV10. Its faces have over 11 μC/cm² of uncancelled charge. The bare film that its change counts from is only metastable, 0.36 J/m² over one that has left the phase, in r²SCAN+rVV10."}, {"member": "polar orthorhombic (Pca2₁), (101)", "note": "A film that we count as having left this phase is 0.18 J/m² lower in r²SCAN+rVV10. Its faces have over 11 μC/cm² of uncancelled charge. Any faces with which it leaves its phase are passed over, so its faces needn't be those that it has at other thicknesses. The bare film that its change counts from is only metastable, 0.27 J/m² over one that has left the phase, in r²SCAN+rVV10."}, {"member": "polar orthorhombic (Pca2₁), (110)", "r²SCAN+rVV10": 5.45, "one-shot HSE06": 6.2, "HSE06": 6.09}, {"member": "tetragonal (P4₂/nmc), (100)", "note": "A film that we count as having left this phase is 0.13 J/m² lower in r²SCAN+rVV10. Any faces with which it leaves its phase are passed over, so its faces needn't be those that it has at other thicknesses.", "r²SCAN+rVV10": 5.44, "one-shot HSE06": 6.15, "HSE06": 6.04}, {"member": "tetragonal (P4₂/nmc), (112)", "note": "A film that we count as having left this phase is 0.02 J/m² lower in r²SCAN+rVV10. The bare film that its change counts from is only metastable, 0.30 J/m² over one that has left the phase, in r²SCAN+rVV10.", "r²SCAN+rVV10": 5.51, "one-shot HSE06": 6.22, "HSE06": 6.12}], "agreement": {"margin": 0.05, "all methods": {"on_each_member's_sign": {"agree": 6, "disagree": 0}, "on_each_pair's_order": {"agree": 8, "disagree": 0, "too_close_to_tell": 7}}, "one-shot HSE06 against r²SCAN+rVV10": {"on_each_member's_sign": {"agree": 6, "disagree": 0}, "on_each_pair's_order": {"agree": 8, "disagree": 0, "too_close_to_tell": 7}, "mean_difference": 0.728, "mean_absolute_difference_as_percent_of_the_mean_size": 13.3, "mean_absolute_difference_in_changes_between_members_as_percent_of_their_mean_size": 21.5}, "HSE06 against r²SCAN+rVV10": {"on_each_member's_sign": {"agree": 6, "disagree": 0}, "on_each_pair's_order": {"agree": 8, "disagree": 0, "too_close_to_tell": 7}, "mean_difference": 0.613, "mean_absolute_difference_as_percent_of_the_mean_size": 11.2, "mean_absolute_difference_in_changes_between_members_as_percent_of_their_mean_size": 28.1}}}, {"quantity": "the energy of the change from the bare film, against free NH3 and H2O at 0 K, in eV for each (O replaced by NH)", "methods_and_checks": ["Single points, in VASP unless another code is named, on r²SCAN+rVV10 structures that the learned potential PET-MAD searched, at 0 K with static nuclei. One-shot HSE06 is HSE06's energy and levels on r²SCAN+rVV10's orbitals, without self-consistency. It hasn't been checked against measurements. A search with twice the effort, from another seed, found a lower form, by over 0.02 J/m², in 3 of 34 films with an ending or moved ions that keep their phase. The largest gain was 0.09 J/m², or 8% of their mean surface energy. The records give the forms so found, but a film with no such start may have missed as much."], "members": [{"member": "monoclinic (P2₁/c), (-101)", "r²SCAN+rVV10": 0.971, "r²SCAN": 1.005, "PBEsol": 0.869, "LDA": 0.861, "one-shot HSE06": 0.912, "HSE06": 0.911}, {"member": "monoclinic (P2₁/c), (011)", "r²SCAN+rVV10": 0.926, "r²SCAN": 0.96, "PBEsol": 0.841, "LDA": 0.84, "one-shot HSE06": 0.875, "HSE06": 0.874}, {"member": "monoclinic (P2₁/c), (110)", "r²SCAN+rVV10": 1.086, "r²SCAN": 1.125, "PBEsol": 0.992, "LDA": 0.991, "one-shot HSE06": 1.044, "HSE06": 1.044}, {"member": "polar orthorhombic (Pca2₁), (011)", "note": "A film that we count as having left this phase is 0.02 J/m² lower in r²SCAN+rVV10. Its faces have over 11 μC/cm² of uncancelled charge. The bare film that its change counts from is only metastable, 0.36 J/m² over one that has left the phase, in r²SCAN+rVV10.", "r²SCAN+rVV10": 0.958, "r²SCAN": 0.989, "PBEsol": 0.865, "LDA": 0.893, "one-shot HSE06": 0.902, "HSE06": 0.9}, {"member": "polar orthorhombic (Pca2₁), (101)", "note": "A film that we count as having left this phase is 0.18 J/m² lower in r²SCAN+rVV10. Its faces have over 11 μC/cm² of uncancelled charge. Any faces with which it leaves its phase are passed over, so its faces needn't be those that it has at other thicknesses. The bare film that its change counts from is only metastable, 0.27 J/m² over one that has left the phase, in r²SCAN+rVV10.", "r²SCAN+rVV10": 0.926, "r²SCAN": 0.938, "PBEsol": 0.83, "LDA": 0.872, "one-shot HSE06": 0.825, "HSE06": 0.823}, {"member": "polar orthorhombic (Pca2₁), (110)", "r²SCAN+rVV10": 0.981, "r²SCAN": 1.003, "PBEsol": 0.89, "LDA": 0.931, "one-shot HSE06": 0.906, "HSE06": 0.904}, {"member": "tetragonal (P4₂/nmc), (112)", "note": "A film that we count as having left this phase is 0.02 J/m² lower in r²SCAN+rVV10. The bare film that its change counts from is only metastable, 0.30 J/m² over one that has left the phase, in r²SCAN+rVV10.", "r²SCAN+rVV10": 0.794, "r²SCAN": 0.816, "PBEsol": 0.712, "LDA": 0.754, "one-shot HSE06": 0.725, "HSE06": 0.725}], "agreement": {"margin": 0.03, "all methods": {"on_each_member's_sign": {"agree": 7, "disagree": 0}, "on_each_pair's_order": {"agree": 12, "disagree": 1, "too_close_to_tell": 8}}, "r²SCAN against r²SCAN+rVV10": {"on_each_member's_sign": {"agree": 7, "disagree": 0}, "on_each_pair's_order": {"agree": 16, "disagree": 0, "too_close_to_tell": 5}, "mean_difference": 0.0277, "mean_absolute_difference_as_percent_of_the_mean_size": 2.9, "mean_absolute_difference_in_changes_between_members_as_percent_of_their_mean_size": 11.3}, "PBEsol against r²SCAN+rVV10": {"on_each_member's_sign": {"agree": 7, "disagree": 0}, "on_each_pair's_order": {"agree": 15, "disagree": 0, "too_close_to_tell": 6}, "mean_difference": -0.0919, "mean_absolute_difference_as_percent_of_the_mean_size": 9.7, "mean_absolute_difference_in_changes_between_members_as_percent_of_their_mean_size": 8.2}, "LDA against r²SCAN+rVV10": {"on_each_member's_sign": {"agree": 7, "disagree": 0}, "on_each_pair's_order": {"agree": 14, "disagree": 0, "too_close_to_tell": 7}, "mean_difference": -0.0714, "mean_absolute_difference_as_percent_of_the_mean_size": 7.5, "mean_absolute_difference_in_changes_between_members_as_percent_of_their_mean_size": 32.2}, "one-shot HSE06 against r²SCAN+rVV10": {"on_each_member's_sign": {"agree": 7, "disagree": 0}, "on_each_pair's_order": {"agree": 16, "disagree": 0, "too_close_to_tell": 5}, "mean_difference": -0.0647, "mean_absolute_difference_as_percent_of_the_mean_size": 6.8, "mean_absolute_difference_in_changes_between_members_as_percent_of_their_mean_size": 23.1}, "HSE06 against r²SCAN+rVV10": {"on_each_member's_sign": {"agree": 7, "disagree": 0}, "on_each_pair's_order": {"agree": 15, "disagree": 0, "too_close_to_tell": 6}, "mean_difference": -0.0659, "mean_absolute_difference_as_percent_of_the_mean_size": 6.9, "mean_absolute_difference_in_changes_between_members_as_percent_of_their_mean_size": 23.7}}}, {"quantity": "the mean surface stress, in N/m", "methods_and_checks": ["Single points, in VASP unless another code is named, on r²SCAN+rVV10 structures that the learned potential PET-MAD searched, at 0 K with static nuclei. One-shot HSE06 is HSE06's energy and levels on r²SCAN+rVV10's orbitals, without self-consistency. It hasn't been checked against measurements. A search with twice the effort, from another seed, found a lower form, by over 0.02 J/m², in 3 of 34 films with an ending or moved ions that keep their phase. The largest gain was 0.09 J/m², or 8% of their mean surface energy. The records give the forms so found, but a film with no such start may have missed as much."], "members": [{"member": "monoclinic (P2₁/c), (-101)", "r²SCAN+rVV10": 0.68}, {"member": "monoclinic (P2₁/c), (011)", "r²SCAN+rVV10": -0.11}, {"member": "monoclinic (P2₁/c), (110)", "r²SCAN+rVV10": -0.53}, {"member": "polar orthorhombic (Pca2₁), (011)", "note": "A film that we count as having left this phase is 0.02 J/m² lower in r²SCAN+rVV10. Its faces have over 11 μC/cm² of uncancelled charge. The bare film that its change counts from is only metastable, 0.36 J/m² over one that has left the phase, in r²SCAN+rVV10."}, {"member": "polar orthorhombic (Pca2₁), (101)", "note": "A film that we count as having left this phase is 0.18 J/m² lower in r²SCAN+rVV10. Its faces have over 11 μC/cm² of uncancelled charge. Any faces with which it leaves its phase are passed over, so its faces needn't be those that it has at other thicknesses. The bare film that its change counts from is only metastable, 0.27 J/m² over one that has left the phase, in r²SCAN+rVV10."}, {"member": "polar orthorhombic (Pca2₁), (110)", "r²SCAN+rVV10": 1.4}, {"member": "tetragonal (P4₂/nmc), (100)", "note": "A film that we count as having left this phase is 0.13 J/m² lower in r²SCAN+rVV10. Any faces with which it leaves its phase are passed over, so its faces needn't be those that it has at other thicknesses.", "r²SCAN+rVV10": 3.96}, {"member": "tetragonal (P4₂/nmc), (112)", "note": "A film that we count as having left this phase is 0.02 J/m² lower in r²SCAN+rVV10. The bare film that its change counts from is only metastable, 0.30 J/m² over one that has left the phase, in r²SCAN+rVV10.", "r²SCAN+rVV10": 2.45}]}, {"quantity": "the vacuum's level beside the polarisation's negative face, over that beside its positive one, in eV", "methods_and_checks": ["Single points, in VASP unless another code is named, on r²SCAN+rVV10 structures that the learned potential PET-MAD searched, at 0 K with static nuclei. One-shot HSE06 is HSE06's energy and levels on r²SCAN+rVV10's orbitals, without self-consistency. It hasn't been checked against measurements. A search with twice the effort, from another seed, found a lower form, by over 0.02 J/m², in 3 of 34 films with an ending or moved ions that keep their phase. The largest gain was 0.09 J/m², or 8% of their mean surface energy. The records give the forms so found, but a film with no such start may have missed as much. With hydrogen on the faces, the levels depend on which of several nearly tied arrangements is lowest. In 33 of our first 94 watered films with several forms, those within 0.1 eV of each other differed by over 0.5 eV in the vacuum's step, and by up to 1.9 eV, or 30% of an ionisation energy."], "members": [{"member": "polar orthorhombic (Pca2₁), (011)", "note": "A film that we count as having left this phase is 0.02 J/m² lower in r²SCAN+rVV10. Its faces have over 11 μC/cm² of uncancelled charge. The bare film that its change counts from is only metastable, 0.36 J/m² over one that has left the phase, in r²SCAN+rVV10.", "r²SCAN+rVV10": 0.86, "r²SCAN": 0.86, "PBEsol": 0.76, "LDA": 0.76}, {"member": "polar orthorhombic (Pca2₁), (101)", "note": "A film that we count as having left this phase is 0.18 J/m² lower in r²SCAN+rVV10. Its faces have over 11 μC/cm² of uncancelled charge. Any faces with which it leaves its phase are passed over, so its faces needn't be those that it has at other thicknesses. The bare film that its change counts from is only metastable, 0.27 J/m² over one that has left the phase, in r²SCAN+rVV10.", "r²SCAN+rVV10": 1.85, "r²SCAN": 1.86, "PBEsol": 1.67, "LDA": 1.64}], "agreement": {"margin": 0.05, "all methods": {"on_each_member's_sign": {"agree": 2, "disagree": 0}, "on_each_pair's_order": {"agree": 1, "disagree": 0}}, "r²SCAN against r²SCAN+rVV10": {"on_each_member's_sign": {"agree": 2, "disagree": 0}, "on_each_pair's_order": {"agree": 1, "disagree": 0}, "mean_difference": 0.005, "mean_absolute_difference_as_percent_of_the_mean_size": 0.4, "mean_absolute_difference_in_changes_between_members_as_percent_of_their_mean_size": 1.0}, "PBEsol against r²SCAN+rVV10": {"on_each_member's_sign": {"agree": 2, "disagree": 0}, "on_each_pair's_order": {"agree": 1, "disagree": 0}, "mean_difference": -0.14, "mean_absolute_difference_as_percent_of_the_mean_size": 10.3, "mean_absolute_difference_in_changes_between_members_as_percent_of_their_mean_size": 8.1}, "LDA against r²SCAN+rVV10": {"on_each_member's_sign": {"agree": 2, "disagree": 0}, "on_each_pair's_order": {"agree": 1, "disagree": 0}, "mean_difference": -0.155, "mean_absolute_difference_as_percent_of_the_mean_size": 11.4, "mean_absolute_difference_in_changes_between_members_as_percent_of_their_mean_size": 11.1}}}, {"quantity": "the polar shift in the film's middle, as a percentage of the crystal's", "methods_and_checks": ["Single points, in VASP unless another code is named, on r²SCAN+rVV10 structures that the learned potential PET-MAD searched, at 0 K with static nuclei. One-shot HSE06 is HSE06's energy and levels on r²SCAN+rVV10's orbitals, without self-consistency. It hasn't been checked against measurements. A search with twice the effort, from another seed, found a lower form, by over 0.02 J/m², in 3 of 34 films with an ending or moved ions that keep their phase. The largest gain was 0.09 J/m², or 8% of their mean surface energy. The records give the forms so found, but a film with no such start may have missed as much. With hydrogen on the faces, the levels depend on which of several nearly tied arrangements is lowest. In 33 of our first 94 watered films with several forms, those within 0.1 eV of each other differed by over 0.5 eV in the vacuum's step, and by up to 1.9 eV, or 30% of an ionisation energy."], "members": [{"member": "polar orthorhombic (Pca2₁), (011)", "note": "A film that we count as having left this phase is 0.02 J/m² lower in r²SCAN+rVV10. Its faces have over 11 μC/cm² of uncancelled charge. The bare film that its change counts from is only metastable, 0.36 J/m² over one that has left the phase, in r²SCAN+rVV10.", "r²SCAN+rVV10": 47.0}, {"member": "polar orthorhombic (Pca2₁), (101)", "note": "A film that we count as having left this phase is 0.18 J/m² lower in r²SCAN+rVV10. Its faces have over 11 μC/cm² of uncancelled charge. Any faces with which it leaves its phase are passed over, so its faces needn't be those that it has at other thicknesses. The bare film that its change counts from is only metastable, 0.27 J/m² over one that has left the phase, in r²SCAN+rVV10.", "r²SCAN+rVV10": 47.0}, {"member": "polar orthorhombic (Pca2₁), (110)", "r²SCAN+rVV10": 81.0}]}]}